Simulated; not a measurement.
{"formula": "Ba3ZrNb4O15", "space_group": "P4bm", "property": "band gap", "method": {"name": "HSE06, without phonons or spin–orbit coupling, but for the values that name the coupling", "program": "dft", "known_error": "In our tests on 25 oxides of early transition metals to which it gave 2 to 4 eV, HSE06 missed the measured gap, mostly an edge of absorption, by 0.4 eV on average, and was usually too wide."}, "notes": ["HSE06's band edges were sought on its k-mesh, at points where the ground state's bands lie at or near their edges, and where its own levels pointed to a narrower gap. So a place that symmetry doesn't fix is usually taken from those bands, and is only rough.", "Coordinates of k are in the reciprocal axes of the conventional cell."], "structure": {"cell": {"a": 12.666, "c": 4.074}, "sites": [["Ba", "2a", 0, 0, 0], ["Ba", "4c", 0.1686, 0.6686, -0.0066], ["Zr", "2b", 0.5, 0, 0.479], ["Nb", "8d", 0.0758, 0.2134, 0.5195], ["O", "2b", 0.5, 0, 0.9774], ["O", "4c", 0.2821, 0.7821, 0.4782], ["O", "8d", 0.0109, 0.665, 0.4753], ["O", "8d", 0.0675, 0.8628, 0.4783], ["O", "8d", 0.0803, 0.2059, 0.9751]], "relaxed_in": "r²SCAN", "starting_structure": "a calculated one from the Materials Project"}, "values": {"band_gap_eV": 3.71, "gap_type": "direct", "valence_top_at": "near k = (0.25, 0.08, 0)", "conduction_bottom_at": "near k = (0.25, 0.08, 0)", "least_direct_gap_eV": 3.71, "band_gap_with_spin_orbit_eV": 3.7}, "ground_state": {"method": "r²SCAN", "program": "dft", "energy_above_hull_meV_per_atom": 30, "band_gap_eV": 2.67, "magnetic_order": "none"}, "notes_on_the_results": {"notes": ["The valence bands are as high at Γ, to within 0.01 eV.", "The gap with spin–orbit coupling is HSE06's, less the 0.01 eV that the coupling takes from the gap in r²SCAN on this structure."]}, "run_times": {"this_property": ["HSE06 single point with band energies (46 atoms, 20 k-points, bands at 6 k-points): 1.8 min on 32 vCPUs (Intel Xeon).", "r²SCAN+SOC single point with band energies (46 atoms, 16 k-points, with a search for the band edges over many further k-points): 4.7 min on 16 vCPUs (AMD EPYC).", "Together these used 2.2 vCPU-hours.", "Of these, the runs added for a study of the band edges with spin–orbit coupling (methods run: r²SCAN+SOC) used 75 vCPU-minutes.", "A calculation may also rest on runs that weren't added for it."]}}